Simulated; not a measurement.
{"formula": "Li2NpCl6", "space_group": "P4_2/mnm", "property": "orbital make-up of the electronic states", "method": {"name": "r²SCAN+U (U = 1 eV on Np), with Löwdin's projections of the states", "program": "dft", "known_error": "We haven't tested it with a U on an f shell, and without a U another choice of orbitals often changes a share by 10 to 60% of itself, and typically moves a centre by 0.1 eV, or by 0.3 for an early metal's d and 0.7 for a metal's p."}, "notes": ["The DFT code projects the states on free atoms' orbitals, made orthogonal by Löwdin's method, and our own script averages over energy, so counts and shares are approximate.", "A shell's centre is the mean energy of the middle 80% of its filled states, over all its element's atoms, and its marks are the means around their 10% and 90% points. Its count includes its share of the bonds, so a formally empty shell has one too.", "Energies are from the valence-band top, and states are counted down to −12 eV, or −17 for Np 6d and Cl 3p. A shell may have gaps between its marks, so its centre is a mean and needn't be a level. Weight in a distant band can pull a mark far out, and the centre too.", "The U lowers the filled states of the shell that it acts on and raises the empty ones, so these figures depend on its size.", "In reality the 5f states of Np are much changed by spin–orbit coupling and by correlation, which are left out, so their figures are only a rough guide.", "The shares of the highest filled and the lowest empty state are means over any states that are degenerate with them. Those within 0.3 eV can differ, since a flatter band nearby can outweigh that state.", "The rest of the states lies in shells that aren't named, such as most elements' outer s, or in no orbital, as between the atoms. Most metals' empty p shells aren't projected on, so their neighbours' counts and shares take in part of that weight.", "The d shell of Np is wide enough to take in part of the neighbours' states, so its weight in the filled states can be too high.", "The remaining notes are on the crystal's structure and ground state.", "The ground state's moments on neptunium are the spins alone, without the orbital moments that spin–orbit coupling brings. The real moments on neptunium, and their order, may be quite different, or they may vanish.", "r²SCAN+U can choose the wrong magnetic order, or give one to a crystal that really has none."], "caution": "The crystal's structure or ground state is in some doubt; see the notes after the results.", "values": {"filled_shells": {"Np 6d": {"electrons_per_atom": 2.1, "centre_eV": null, "lower_mark_eV": null, "upper_mark_eV": -1.5}, "Np 5f": {"electrons_per_atom": 3.8, "centre_eV": -0.85, "lower_mark_eV": -1.9, "upper_mark_eV": -0.1}, "Cl 3p": {"electrons_per_atom": 5.4, "centre_eV": -1.65, "lower_mark_eV": -2.9, "upper_mark_eV": -0.6}}, "shares_within_0.3_eV_of_the_valence_band_top_percent": {"Np 5f": 51, "Cl 3p": 48, "the rest": 1}, "shares_within_0.3_eV_of_the_conduction_band_bottom_percent": {"Np 5f": 85, "Cl 3p": 13, "the rest": 2}, "shares_of_the_highest_filled_state_percent": {"Cl 3p": 54, "Np 5f": 45, "the rest": 1}, "shares_of_the_lowest_empty_state_percent": {"Np 5f": 86, "Cl 3p": 12, "the rest": 2}}, "structure": {"cell": {"a": 6.169, "c": 11.502}, "sites": [["Li", "4e", 0, 0, 0.3336], ["Np", "2a", 0, 0, 0], ["Cl", "4f", 0.3017, 0.3017, 0], ["Cl", "8j", 0.2997, 0.2997, 0.331]], "relaxed_in": "r²SCAN+U (U = 1 eV on Np)", "starting_structure": "a calculated one from the Alexandria database"}, "ground_state": {"method": "r²SCAN+U", "program": "dft", "energy_above_hull_meV_per_atom": 0, "magnetic_order": "antiferromagnetic", "kind_of_order_is_decided_in_this_method": false}, "notes_on_the_results": {"notes": ["Part of Np 6d lies far down, among the s bands, which pull its lower mark down to −13.9 eV, and can pull its centre too, which comes out at −4.56 eV, so neither is given as a value.", "The remaining notes are on the crystal's structure and ground state.", "The magnetic order is undecided, since the lowest states are too close to rank with confidence.", "The gap depends on the order: in r²SCAN+U and on the same k-points, another state, with a net moment of 3.0 μB per formula unit, has a gap that is 0.07 eV narrower.", "The electrons with a U may settle in several states, and this is the lowest that a search found in this cell."]}, "run_times": {"this_property": ["r²SCAN+U single point with density of states (36 atoms, 36 k-points, 225-point k-mesh for the density of states, spin-polarised): 6.4 min on 16 vCPUs (Intel Xeon)."]}}